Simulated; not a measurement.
{"formula": "CaCm2S4", "space_group": "I-42d", "property": "altermagnetism and spin splitting", "method": {"name": "r²SCAN", "program": "dft", "known_error": "Its classing of a given order agreed with a second analysis for all 137 antiferromagnets in our tests, and r²SCAN overstated the largest splitting by 40% in the one metal that we set against photoemission (Yang et al., arXiv:2405.12575)."}, "notes": ["In the calculated order, spins are opposed in all of the Cm–Cm pairs at 3.99 Å and in none at 4.73 Å. The real crystal's pattern can be another.", "The remaining notes are on the crystal's structure and ground state.", "Nearly all the compounds of Cm from which the hull is built are copies of like elements' compounds, so a missing competing phase is likelier than usual.", "The gap in r²SCAN is typically 20 to 30% too narrow, by our tests.", "r²SCAN can choose the wrong magnetic order, or give one to a crystal that really has none."], "structure": {"cell": {"a": 8.488, "c": 8.522}, "sites": [["Ca", "4a", 0, 0, 0], ["Cm", "8d", 0.3706, 0.25, 0.125], ["S", "16e", 0.0718, 0.1798, 0.3078]], "relaxed_in": "r²SCAN", "starting_structure": "a guess, made by putting other elements into another crystal's structure, with its cell estimated from like compounds, by learned potentials and a fit to DFT's volumes"}, "values": {"is_altermagnet": true, "largest_spin_moment_within_a_sphere_μB": 6.71, "wave_type": "d", "mean_splitting_in_the_top_1_eV_of_filled_states_eV": 0.052, "mean_splitting_in_the_bottom_1_eV_of_empty_states_eV": 0.012, "largest_splitting_in_those_filled_states_eV": 0.276, "is_clearly_below_other_sorts_of_order": true, "best_other_order_less_best_altermagnet_meV_per_magnetic_atom": 2.9}, "ground_state": {"method": "r²SCAN", "program": "dft", "energy_above_hull_meV_per_atom": 18, "magnetic_order": "antiferromagnetic"}, "notes_on_the_results": {"notes": ["It is an altermagnet, of d-wave type. No translation or inversion takes one spin's atoms to the other's, but a fourfold rotoinversion does. So the two spins' bands are split, with a sign that changes across two surfaces through Γ. Of the orders that were searched, the best that isn't an altermagnet lies 3.4 meV per Cm higher. That compares the best order of each sort on the structure and k-points of the search's rougher runs, and so leaves out what each gains by relaxing. An order that alternates from cell to cell is no altermagnet. For each of the 3 distinct ways to double the cell, the one that is most like this order was also run, with no atom moved from this order's own relaxed structure. The lowest of those, which alternates across the (101) planes, lies 2.9 meV per Cm higher. The energy that is given for the best other order counts the lowest of the doubled cells too.", "The splittings leave out spin–orbit coupling, and are between each band and the same band of the other spin at its k-point. A mean splitting is over a mesh of 251 k-points that is skewed to keep off the planes where symmetry allows no splitting. The largest splitting found in the top 1 eV of the filled states is 0.28 eV, between −0.36 and −0.08 eV from the valence top, at a point near k = (0.24, 0.02, 0.2). Bands are paired in order of energy, which understates a splitting where they cross. Here k is in the reciprocal axes of the conventional cell."]}, "run_times": {"this_property": ["r²SCAN single point with band energies (14 atoms, 5×5×5 k-mesh, bands at 125 k-points, spin-polarised): 1.9 min on 16 vCPUs (Intel Xeon).", "r²SCAN single point (14 atoms, 4×4×4 k-mesh, spin-polarised): 1.8 min on 4 vCPUs (Intel Xeon).", "r²SCAN single point, 3 runs (28 atoms, 32 k-points, spin-polarised): 19 s to 2.0 min each on 16 vCPUs, summing to 3.0 min.", "Together these used 86 vCPU-minutes."]}}